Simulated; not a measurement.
{"formula": "MgIn2GeN4", "space_group": "I-42m", "property": "core-level shift in X-ray photoemission", "of": {"line": "Mg 2p", "reference": "magnesium, in space group 194"}, "method": {"name": "r²SCAN without spin–orbit coupling, with a core electron taken out of one atom in a supercell of 64 atoms, and the valence electrons relaxed (ΔSCF). Our own script subtracts the reference crystal's result", "program": "VASP 6.6.1, with our DFT code and pydefect 0.10.1 for a charged supercell's images", "known_error": "In our tests on 31 lines of mostly covalent crystals with a gap and no oxygen or halogen, it missed the measured shifts by 0.3 eV on average, usually too high, and by about 0.9 in diamond, AlN and ZnS, while in ionic oxides most shifts were about 1 eV too high."}, "notes": ["The hole leaves the supercell charged. The screening part includes a correction of +0.36 eV for its periodic images, with the electrons' permittivity of 6.0 to 6.2 that our DFT code gives in r²SCAN.", "Counted from the valence band's top, as the known error's measurements of such crystals are too, a shift tells as much of that top as of the atom's charge. Counted from the Fermi level, as most spectra are, the line would lie higher by up to that top's real distance from the conduction band. The top is r²SCAN's, whose error differs between kinds of state, so a small shift between two crystals with unlike tops may be the functional's.", "A positive shift is a higher binding energy than the reference's. The initial-state part is from the level's depth in the ground state, and the screening part is positive where the hole is screened less well than in the reference. Satellites, vibrations and surfaces are left out.", "The level's depth is from the crystal's own cell, and the screening part from two runs of the supercell with the same settings, with the hole and without. There the hole's atom is a species of its own, and the others may have softer PAW files.", "The reference was calculated at its measured structure.", "The remaining notes are on the crystal's structure and ground state.", "The gap in r²SCAN is typically 20 to 30% too narrow, by our tests."], "structure": {"cell": {"a": 4.838, "c": 9.295}, "sites": [["Mg", "2a", 0, 0, 0], ["In", "4d", 0, 0.5, 0.25], ["Ge", "2b", 0, 0, 0.5], ["N", "8i", 0.2295, 0.2295, 0.3891]], "relaxed_in": "r²SCAN", "starting_structure": "a calculated one from the Alexandria database"}, "values": {"binding_energy_from_the_valence_band_top_eV": 48.19, "binding_energy_shift_eV": -1.31, "initial_state_part_eV": -2.86, "screening_part_eV": 1.55, "counted_from": "the valence band's top", "reference_counted_from": "the Fermi level"}, "ground_state": {"method": "r²SCAN", "program": "our DFT code", "energy_above_hull_meV_per_atom": 40, "magnetic_order": "none"}, "run_times": {"this_property": ["Our DFT code, r²SCAN DFPT permittivity and Born charges with their ground state (8 atoms, 200 k-points, 8×8×8 k-mesh for the density and further k-points of its own for the field's response): 25 s on 16 vCPUs (AMD EPYC).", "pydefect, image-charge correction: 1 s on 4 vCPUs (Intel Xeon).", "Its runs, timed or not, include those on its reference."]}}